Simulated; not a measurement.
{"formula": "ThPSe", "space_group": "P4/nmm", "property": "band gap", "method": {"name": "HSE06, without phonons or spin–orbit coupling, but for the values that name the coupling", "program": "dft", "known_error": "In our tests HSE06 closed several narrow gaps, of up to 0.3 eV, and an optical one of 0.75 eV. A zero can also be false where the real crystal has a lower symmetry."}, "notes": ["The calculation keeps the crystal's symmetry, so it could miss a gap that needs orbitals or charges to order, or atoms to pair.", "The remaining notes are on the crystal's structure and ground state.", "A real form can lie above another if it is made at high pressure or temperature. DFT can also misrank two forms, as r²SCAN puts rutile above anatase, and hcp Co above bcc."], "values": {"band_gap_eV": 0.0, "band_gap_with_spin_orbit_eV": 0.0}, "structure": {"origin_choice": 2, "cell": {"a": 4.094, "c": 8.398}, "sites": [["Th", "2c", 0.25, 0.25, 0.2504], ["P", "2a", 0.75, 0.25, 0], ["Se", "2c", 0.25, 0.25, 0.6311]], "relaxed_in": "r²SCAN", "starting_structure": "a calculated one from the Materials Project"}, "ground_state": {"method": "r²SCAN", "program": "dft", "energy_above_hull_meV_per_atom": 53, "band_gap_eV": 0.0, "band_gap_with_spin_orbit_eV": 0.0, "magnetic_order": "none"}, "notes_on_the_results": {"notes": ["When HSE06 is made self-consistent with spin–orbit coupling, there is still no gap.", "The remaining notes are on the crystal's structure and ground state.", "The crystal lies 53 meV per atom above another structure of this formula, one from our own calculations in space group P2_1/c."]}, "run_times": {"this_property": ["HSE06 single point with band energies (6 atoms, 128 k-points, bands at 3 k-points): 56 s on 16 vCPUs (AMD EPYC).", "r²SCAN+SOC single point with band energies (6 atoms, 192 k-points, with a search for the band edges over many further k-points): 9 s on 16 vCPUs (AMD EPYC).", "HSE06+SOC single point with band energies (6 atoms, 128 k-points, bands at 1 k-point): 4.3 min on 16 vCPUs (AMD EPYC).", "Together these used 86 vCPU-minutes."]}}